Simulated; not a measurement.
{"formula": "Mg3Ag2Al4", "space_group": "C2/m", "property": "orbital make-up of the electronic states", "method": {"name": "r²SCAN, with Löwdin's projections of the states", "program": "our DFT code", "known_error": "In our tests on 61 crystals, our DFT code and VASP agreed within 0.05 eV on a centre and 1 point on a share nine times in ten, but another choice of orbitals often changes a share by 10 to 60% of itself, and typically moves a centre by 0.1 eV, or by 0.3 for an early metal's d and 0.7 for a metal's p."}, "notes": ["Our DFT code projects the states on free atoms' orbitals, made orthogonal by Löwdin's method, and our own script averages over energy, so counts and shares are approximate.", "A shell's centre is the mean energy of the middle 80% of its filled states, over all its element's atoms, and its marks are the means around their 10% and 90% points. Its count includes its share of the bonds, so a formally empty shell has one too.", "Energies are from the Fermi level, and states are counted down to −12 eV, or −17 for Al 3p. A shell may have gaps between its marks, so its centre is a mean and needn't be a level. Weight in a distant band can pull a mark far out, and the centre too.", "Densities of states are of both spins, and are converged to about 5%, except beside narrow peaks and in dips. Those at the Fermi level are averaged over about 0.1 eV, so beside a steep edge they take in its tail."], "caution": "Some of these results are doubtful; see the notes after them.", "structure": {"cell": {"a": 17.182, "b": 3.011, "c": 7.09, "beta": 111.76}, "sites": [["Mg", "2a", 0, 0, 0], ["Mg", "4i", 0.1226, 0, 0.4403], ["Ag", "4i", 0.3489, 0, 0.8736], ["Al", "4i", 0.2841, 0, 0.1812], ["Al", "4i", 0.4513, 0, 0.2957]], "relaxed_in": "r²SCAN", "starting_structure": "a calculated one from the Alexandria database"}, "values": {"filled_shells": {"Ag 4d": {"electrons_per_atom": 9.8, "centre_eV": -5.69, "lower_mark_eV": -6.5, "upper_mark_eV": -4.6}, "Al 3p": {"electrons_per_atom": 2.6, "centre_eV": -3.31, "lower_mark_eV": -7.1, "upper_mark_eV": -0.6}}, "states_at_the_fermi_level_per_eV_per_atom": 0.28, "mean_states_per_eV_per_atom_in_ranges_from_the_fermi_level": {"−1.5 to 0 eV": 0.35, "−0.3 to 0 eV": 0.32, "0 to 0.3 eV": 0.32, "0 to 1.5 eV": 0.33}, "shares_at_the_fermi_level_percent": {"Al 3p": 54, "Ag 4d": 3, "the rest": 43}, "states_at_the_fermi_level_per_eV_per_atom_of_its_element": {"Ag 4d": 0.037, "Al 3p": 0.34}}, "ground_state": {"method": "r²SCAN", "program": "our DFT code", "energy_above_hull_meV_per_atom": 120, "magnetic_order": "none"}, "notes_on_the_results": {"notes": ["Within 1.5 eV of the Fermi level the density of states, per eV and atom and averaged over about 0.1 eV, is highest (0.39) at −0.35 eV. Within 1.5 eV of the Fermi level it is lowest (0.25) at +0.40 eV.", "The rest of the states lies in shells that aren't named, such as most elements' outer s, or in no orbital, as between the atoms. At the Fermi level it is so large that the named shells are a poor description. Most metals' empty p shells aren't projected on, so their neighbours' counts and shares take in part of that weight."]}, "run_times": {"this_property": ["Our DFT code, r²SCAN single point with density of states (9 atoms, 864 k-points, 4,840-point k-mesh for the density of states): 34 s on 16 vCPUs (AMD EPYC)."]}}